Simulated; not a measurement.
{"formula": "CuSbS2", "space_group": "Pnma", "property": "point defect", "of": {"defect": "F on S's site", "site": ["S", "4c", 0.378, 0.25, 0.5986]}, "method": {"name": "HSE06 supercell at one k-point, with the atoms held where r²SCAN+rVV10 left them after a search in PBEsol, and corrected for its size", "program": "VASP 6.6.1, with our DFT code for the band gap and the permittivities, and pydefect 0.10.1 for the correction", "known_error": "Twenty donors' levels were 0.13 eV from measured ones on average, but the eight deeper than 0.1 eV were 0.3 off and the worst 1.2."}, "notes": ["Charges from +1 to −1 were calculated, in a supercell of 64 atoms whose images lie 9.7 Å apart. There, at one mean-value k-point, away from Γ, VASP relaxed eleven defect structures with PBEsol, and then, with r²SCAN+rVV10, the best at each charge that the defect held. A relaxation stops, often at its first step in the second functional, once it is predicted to gain under 4 meV more in the first or 8 meV in the second, and that gain is counted. One that runs out of steps may have up to 50 meV left. The size correction (after Kumagai and Oba) uses a static permittivity of 15 to 38 by axis. Of two sites it is on the one that is lowest at a charge of +1, by 0.14 eV in PBEsol. Its other charges were started only there, and on another site its levels may differ.", "VASP then ran HSE06 on three of the defect's structures and on the perfect cell, with the atoms held. Those are the states that were stable in r²SCAN or might become so, and the hybrid hasn't tested any other charge. The valence-band top is the perfect cell's highest level, moved by r²SCAN's step from its k-point to the true top, and the gap of 1.6 eV is HSE06's by our DFT code. These values leave out spin–orbit coupling, which hardly changes the ground state's gap.", "Only the nearest neighbours are listed, so longer bonds may be left out.", "The remaining notes are on the crystal's structure and ground state.", "r²SCAN+rVV10 puts Cu's and Ag's filled d levels too high, so such a compound's gap is typically 0.6 to 1.1 eV too narrow, and can close."], "caution": "Some of these results are doubtful; see the notes after them.", "structure": {"cell": {"a": 6.045, "b": 3.772, "c": 14.41}, "sites": [["Cu", "4c", 0.2458, 0.25, 0.1736], ["Sb", "4c", 0.2738, 0.25, 0.9364], ["S", "4c", 0.1216, 0.25, 0.3224], ["S", "4c", 0.378, 0.25, 0.5986]], "relaxed_in": "r²SCAN+rVV10", "starting_structure": "a measured one from the Crystallography Open Database"}, "values": {"host_band_gap_eV": 1.62, "stable_charges": [1, -1], "further_charges_may_be_stable": true, "transition_levels": [{"charges": "+1/-1", "above_valence_band_eV": 1.04, "below_conduction_band_eV": 0.58}]}, "ground_state": {"method": "r²SCAN+rVV10", "program": "our DFT code", "energy_above_hull_meV_per_atom": 2, "magnetic_order": "none"}, "notes_on_the_results": {"notes": ["As the Fermi level rises through the gap, the defect's charge goes from +1 to −1. (+1/−1) lies 1.04 eV above the valence-band top and 0.58 eV below the conduction-band bottom. It takes more than one electron at once, but there the charge 0 lies 0.08 eV higher, so near that a negative U isn't shown.", "Counting from the valence-band top, the study from r²SCAN+rVV10's energies, in the same gap, has (+1/−1) at 1.11 eV.", "At a charge of +1, it has 1 Sb at 1.97 Å, where S had 2 Cu at 2.30 Å and 1 Sb at 2.44 Å (of which 2 Cu are now 3.21 Å away), and lies 0.6 Å off the site. At a charge of −1, it has 2 Sb at 2.12 to 2.49 Å, where S had 2 Cu at 2.30 Å and 1 Sb at 2.44 Å (of which 2 Cu are now 3.31 to 3.37 Å away and 1 Sb is now 2.99 Å away), and lies 1.2 Å off the site.", "Not every starting structure settled in the search for a distortion that traps an electron at a charge of +1, so a lower state at a charge of 0 may have been missed.", "The remaining notes are on the crystal's structure and ground state.", "Learned potentials relaxed some other structures of this formula and put them higher, and DFT didn't calculate them, so one may still be lower."]}, "run_times": {"this_property": ["Our DFT code, r²SCAN single point, 2 runs (16 atoms): 13 s (30 k-points) and 25 s (120 k-points) on 4 vCPUs (Intel Xeon).", "Our DFT code, r²SCAN single point with band energies (16 atoms, 30 k-points, bands at 56 k-points): 8 s on 16 vCPUs (AMD EPYC).", "Our DFT code, r²SCAN single point with band energies, 5 runs (16 atoms): from 12 s (30 k-points, bands at 15 k-points) to 23 s (30 k-points, bands at 29 k-points) on 4 vCPUs, summing to 89 s.", "Our DFT code, HSE06 single point with band energies (16 atoms, 64 k-points, bands at 4 k-points): 4.4 min on 16 vCPUs (AMD EPYC).", "Our DFT code, r²SCAN DFPT Γ-point phonons, permittivity and Born charges with their ground state (16 atoms, 80 k-points, further k-points of its own for the field's response): 1.9 min on 16 vCPUs (AMD EPYC).", "pydefect, finite-size charge corrections, 12 runs: 2 to 3 s each on 4 vCPUs, summing to 30 s.", "Its runs, timed or not, include those on the perfect crystal, and the semilocal search for the defect's structures."]}}